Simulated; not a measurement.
{"material": "amorphous SiO₂/largely crystalline HfO₂ with an oxide layer of 50% Dy and 50% Ge", "family": "dipole layers between amorphous silica and largely crystalline hafnia", "design": {"dopant": "Ge", "codopant": "Dy", "share": 50}, "added_cations_1e14_per_cm2": {"Dy": 3.63, "Ge": 3.63}, "method": "Learned potentials made this structure. NEP89 quenched the two films, and PET-MAD relaxed them, and then, with every mass set to 25 u, melted the middle of the stack at 5000 K, held it at 3200 K for 4.5 ps, cooled it to 1400 K in 9 ps and then to 100 K, and relaxed it. r²SCAN in our DFT code at 500 eV (PAW, Γ point, dipole correction) then relaxed it for up to 12 steps, towards 0.12 eV/Å. Atoms tagged 0 stayed where the potentials put them, and those tagged 2 moved as one body. The undoped stacks' and crystalline oxides' values were calculated beforehand in our DFT code, with the same PAW files. A threshold shift is the vacuum step of a blank, which is the same stack with a layer of HfO₂, less this stack's. The learned potential is poor for open 4f shells, so it melted Y in place of Dy, and only the DFT relaxation tells the two apart. There Dy is trivalent, with its 4f electrons held in the core, so their levels are left out of the gap.", "check_against_measurements": "This method missed its check: for six elements, differences between mean shifts were 0.32 V off, where 0.25 was allowed and predicting no change gives 0.44. That supports a large change's direction, and not its size. The other quantities are unchecked. Measured with Dy alone, in other stacks: about −0.25 V from a 1 nm cap, of which an unknown share reached the interface (Van Elshocht et al., Journal of Vacuum Science and Technology B 27, 209, 2009). No measured shift was compared for Ge.", "limits": "There is no silicon channel, gate metal or fixed charge, and the layer was put at the interface by hand. The potentials have no explicit long-range electrostatics. PET-MAD's energies favour large dipoles more than r²SCAN's do, so it probably exaggerates differences between layers. The slab's free faces can set its gap. The melt's height is fixed by an assumed volume for each oxide, which the added thickness mostly repeats.", "note": "This is one small glass. Its step scatters from glass to glass by 0.6 to 1.2 V, depending on the layer, so only the mean of many is a prediction. A state's shares are as our DFT code divides it among the atoms, and another division would give other shares.", "caution": "Some of these results are doubtful; see the notes after them.", "zero_of_the_shifts": "The blank only adds HfO₂ to HfO₂, which should shift nothing, yet its vacuum step lies 0.26 ± 0.05 V from that of the stack with no layer, for an unknown cause. So the zero of these shifts is unsure by about that much, and those from the blank were mostly more negative than the measured ones. This layer's mean shift is negative from the blank and positive from the stack with no layer, so the calculation doesn't show which way it moves a threshold.", "threshold_shift_of_all_cells_V": {"mean": -0.188, "standard_error": 0.068, "cells": 127, "mean_from_the_stack_with_no_layer": 0.074}, "r2SCAN": {"vacuum_step_hafnia_less_silica_eV": -2.537, "slab_gap_eV": 2.893, "highest_filled_state_shares": {"O": 0.95, "Si": 0.04, "Hf": 0.0, "Ge": 0.0, "Dy": 0.01}, "lowest_empty_state_shares": {"O": 0.47, "Si": 0.0, "Hf": 0.41, "Ge": 0.12, "Dy": 0.0}, "threshold_shift_V": 1.789, "largest_force_left_eV_per_angstrom": 0.146, "dopants": {"Dy": {"effective_coordination_number": 5.2, "oxygen_bond_angstrom": 2.253, "share_of_its_oxygens_on_Si": 0.65, "share_of_its_oxygens_on_Hf": 0.35}, "Ge": {"effective_coordination_number": 4.08, "oxygen_bond_angstrom": 1.775, "share_of_its_oxygens_on_Si": 0.14, "share_of_its_oxygens_on_Hf": 0.86}}, "Si_O_Si_bridges": 40, "oxygens_on_one_Si": 16, "O_O_bonds": 0}, "structure_from_the_learned_potentials": {"cell_angstrom": [10.5, 10.5, 29.0], "elements": "O Si Si O Si Si O O O O O O O O Si Si O Si O O Si O Si O O O O O O O O O Si Si Si Si O Si O O O O O O O O O Si Si Si O O Si O Si Si Si O O Si O Si O O O O O O O O Si O O O O Hf O Hf Hf O O Hf O O Hf O O O O O O O O O Hf O O O O Hf Hf O Hf Hf Hf O O Hf O Hf O O Hf Hf Hf O Hf O Hf Hf O Hf O O O O O O O O O O O O Hf O O Hf O O Hf Hf O O Ge O O Ge O Dy O O O O O O O O O Ge Dy Ge Dy O O Dy", "tags": "0011110101001001111010101000011110000011100111111000010001011110000010012121122121112112222211121212122112222122222112121111111221211112222112121111111111111111111111", "positions_angstrom": [[3.792, 8.636, 7.649], [7.759, 6.128, 5.916], [9.298, 1.046, 9.261], [4.004, 10.281, 12.505], [10.433, 8.77, 8.831], [1.76, 8.376, 14.004], [2.529, 9.743, 5.72], [3.928, 5.205, 9.793], [0.84, 8.974, 7.524], [9.653, 7.352, 8.949], [9.82, 1.981, 8.052], [0.315, 0.647, 6.032], [0.832, 8.824, 10.154], [5.934, 2.507, 5.626], [5.158, 8.145, 8.391], [5.064, 1.015, 12.158], [7.805, 3.86, 12.088], [3.131, 1.277, 9.086], [3.656, 0.229, 17.098], [5.305, 6.587, 8.008], [0.066, 1.572, 12.015], [7.894, 6.068, 7.527], [5.516, 7.093, 11.292], [7.062, 10.428, 5.58], [6.467, 3.252, 9.797], [6.581, 5.103, 5.468], [7.075, 1.338, 7.778], [5.059, 8.904, 5.343], [7.426, 7.683, 5.507], [2.901, 0.014, 10.196], [1.959, 8.765, 12.409], [5.569, 0.837, 10.607], [7.282, 4.424, 10.608], [0.003, 4.905, 6.055], [1.467, 10.311, 6.805], [2.9, 5.617, 5.849], [6.392, 8.9, 7.648], [5.436, 4.038, 5.934], [4.085, 6.752, 12.012], [6.477, 0.648, 12.919], [10.377, 1.331, 10.436], [0.161, 3.307, 5.902], [8.515, 2.015, 5.729], [6.38, 5.764, 10.909], [0.159, 8.131, 14.128], [0.668, 5.935, 11.126], [2.646, 2.594, 9.837], [7.842, 4.054, 13.722], [6.191, 1.681, 9.208], [7.073, 1.446, 6.16], [10.377, 5.223, 7.654], [4.625, 1.343, 8.358], [3.629, 8.592, 6.014], [8.588, 4.955, 9.739], [6.535, 8.962, 6.009], [9.963, 1.967, 6.432], [4.356, 5.309, 8.273], [0.657, 3.021, 12.389], [9.2, 5.596, 5.334], [3.708, 6.068, 13.458], [9.786, 0.471, 15.345], [2.576, 10.212, 11.726], [7.835, 1.125, 9.978], [1.372, 5.433, 5.381], [4.016, 4.548, 5.262], [2.956, 5.472, 7.475], [5.168, 4.098, 7.549], [2.117, 0.875, 7.879], [9.203, 0.948, 12.717], [3.246, 7.139, 5.442], [9.157, 5.873, 8.507], [4.289, 2.327, 12.583], [4.367, 7.504, 23.738], [1.265, 2.497, 15.642], [0.869, 10.318, 23.693], [6.259, 10.17, 19.681], [2.62, 8.202, 17.529], [0.869, 3.698, 22.203], [4.369, 8.95, 22.216], [8.137, 7.55, 16.268], [6.121, 5.113, 21.721], [2.601, 4.837, 19.613], [6.311, 8.017, 12.368], [8.948, 3.047, 14.539], [4.368, 3.698, 22.205], [8.017, 1.567, 16.672], [4.453, 9.178, 20.03], [6.121, 10.363, 21.731], [0.868, 5.064, 23.678], [7.866, 10.318, 23.692], [7.871, 5.065, 23.678], [2.619, 5.112, 21.722], [7.827, 8.895, 20.029], [9.384, 6.458, 18.793], [2.627, 8.1, 19.503], [7.866, 2.26, 23.734], [2.664, 3.588, 18.081], [7.866, 7.505, 23.736], [7.87, 5.563, 14.158], [6.118, 6.36, 23.308], [9.425, 9.008, 15.597], [4.367, 2.258, 23.736], [0.869, 8.952, 22.218], [7.893, 1.041, 14.35], [9.857, 2.304, 16.308], [2.619, 2.584, 21.921], [9.619, 7.837, 21.926], [7.868, 8.951, 22.217], [9.617, 10.364, 21.736], [7.394, 2.546, 18.342], [6.118, 7.837, 21.925], [2.618, 10.364, 21.733], [9.618, 6.359, 23.308], [9.617, 1.117, 23.317], [2.618, 6.36, 23.308], [0.934, 9.206, 19.992], [9.581, 4.717, 19.541], [0.868, 2.26, 23.732], [9.954, 10.437, 19.217], [6.118, 1.113, 23.315], [3.799, 2.71, 15.618], [0.187, 7.691, 11.617], [4.036, 6.488, 19.805], [9.47, 9.242, 17.722], [7.819, 3.808, 20.021], [0.553, 1.201, 17.975], [5.894, 1.031, 15.519], [9.618, 2.585, 21.922], [4.372, 10.316, 23.69], [6.453, 9.274, 17.83], [4.37, 5.064, 23.678], [6.655, 6.268, 18.93], [9.277, 3.516, 17.876], [1.565, 6.449, 19.331], [7.974, 7.684, 18.271], [9.619, 5.112, 21.72], [6.117, 2.585, 21.922], [7.867, 3.699, 22.203], [2.619, 7.838, 21.926], [4.592, 4.051, 20.045], [2.445, 1.994, 17.118], [2.618, 1.115, 23.316], [8.14, 0.93, 19.436], [0.868, 7.504, 23.737], [3.299, 9.14, 16.29], [0.837, 3.893, 20.1], [4.976, 5.967, 14.411], [5.538, 10.46, 16.864], [2.138, 9.557, 15.057], [2.476, 2.699, 13.672], [1.484, 0.718, 12.446], [9.328, 9.958, 8.859], [2.872, 4.738, 13.07], [6.12, 3.57, 17.128], [8.89, 8.307, 11.634], [4.958, 8.982, 15.782], [7.834, 9.493, 14.55], [5.335, 8.182, 10.023], [2.653, 7.085, 14.278], [5.532, 5.574, 19.99], [6.66, 7.312, 14.466], [5.532, 2.838, 15.682], [7.484, 9.813, 11.382], [6.531, 3.119, 14.257], [5.732, 1.139, 18.348], [2.217, 4.452, 10.816]]}, "structure_after_r2SCAN": {"cell_angstrom": [10.5, 10.5, 29.0], "elements": "O Si Si O Si Si O O O O O O O O Si Si O Si O O Si O Si O O O O O O O O O Si Si Si Si O Si O O O O O O O O O Si Si Si O O Si O Si Si Si O O Si O Si O O O O O O O O Si O O O O Hf O Hf Hf O O Hf O O Hf O O O O O O O O O Hf O O O O Hf Hf O Hf Hf Hf O O Hf O Hf O O Hf Hf Hf O Hf O Hf Hf O Hf O O O O O O O O O O O O Hf O O Hf O O Hf Hf O O Ge O O Ge O Dy O O O O O O O O O Ge Dy Ge Dy O O Dy", "tags": "0011110101001001111010101000011110000011100111111000010001011110000010012121122121112112222211121212122112222122222112121111111221211112222112121111111111111111111111", "positions_angstrom": [[3.792, 8.636, 7.649], [7.759, 6.128, 5.916], [9.586, 1.09, 9.373], [4.458, 10.223, 12.368], [10.546, 8.699, 8.886], [2.304, 8.326, 13.88], [2.529, 9.743, 5.72], [3.982, 5.201, 9.798], [0.84, 8.974, 7.524], [9.617, 7.362, 8.97], [9.82, 1.981, 8.052], [0.315, 0.647, 6.032], [1.06, 8.644, 10.113], [5.934, 2.507, 5.626], [5.158, 8.145, 8.391], [5.563, 0.906, 11.99], [8.007, 3.775, 11.902], [3.148, 1.26, 9.073], [4.37, 0.024, 16.905], [5.305, 6.587, 8.008], [0.609, 1.555, 11.902], [7.894, 6.068, 7.527], [5.749, 7.056, 11.209], [7.062, 10.428, 5.58], [6.485, 3.2, 9.722], [6.581, 5.103, 5.468], [7.075, 1.338, 7.778], [5.059, 8.904, 5.343], [7.426, 7.683, 5.507], [3.138, -0.078, 10.093], [2.425, 8.692, 12.284], [5.855, 0.693, 10.382], [7.378, 4.333, 10.497], [0.003, 4.905, 6.055], [1.467, 10.311, 6.805], [2.9, 5.617, 5.849], [6.392, 8.9, 7.648], [5.436, 4.038, 5.934], [4.357, 6.755, 11.974], [7.003, 0.452, 12.613], [10.886, 1.33, 10.32], [0.161, 3.307, 5.902], [8.515, 2.015, 5.729], [6.512, 5.694, 10.772], [0.702, 8.088, 13.986], [0.76, 5.905, 11.264], [2.775, 2.561, 9.892], [8.257, 4.059, 13.482], [6.104, 1.724, 9.068], [7.073, 1.446, 6.16], [10.377, 5.223, 7.654], [4.625, 1.343, 8.358], [3.629, 8.592, 6.014], [8.681, 4.852, 9.657], [6.535, 8.962, 6.009], [9.963, 1.967, 6.432], [4.356, 5.309, 8.273], [1.202, 2.989, 12.333], [9.2, 5.596, 5.334], [4.165, 6.005, 13.413], [10.402, 0.48, 15.112], [3.01, 10.137, 11.647], [8.229, 1.231, 10.156], [1.372, 5.433, 5.381], [4.016, 4.548, 5.262], [2.956, 5.472, 7.475], [5.168, 4.098, 7.549], [2.117, 0.875, 7.879], [9.776, 0.996, 12.616], [3.246, 7.139, 5.442], [9.157, 5.873, 8.507], [4.912, 2.259, 12.462], [5.25, 7.326, 23.412], [1.899, 2.323, 15.497], [1.753, 10.141, 23.367], [7.117, 10.009, 19.354], [3.424, 7.961, 17.248], [1.752, 3.521, 21.877], [5.253, 8.772, 21.89], [8.862, 7.429, 15.981], [7.005, 4.936, 21.396], [3.47, 4.636, 19.292], [6.672, 7.948, 12.182], [9.516, 3.19, 14.175], [5.252, 3.52, 21.88], [8.639, 1.637, 16.28], [5.313, 8.984, 19.734], [7.004, 10.186, 21.406], [1.752, 4.886, 23.352], [8.75, 10.14, 23.367], [8.754, 4.887, 23.352], [3.503, 4.935, 21.396], [8.708, 8.743, 19.715], [10.247, 6.304, 18.471], [3.487, 7.89, 19.208], [8.75, 2.082, 23.408], [3.465, 3.331, 17.838], [8.75, 7.327, 23.411], [8.346, 5.575, 13.865], [7.001, 6.182, 22.982], [10.018, 9.039, 15.416], [5.25, 2.08, 23.41], [1.752, 8.774, 21.893], [8.384, 0.946, 14.05], [10.424, 2.425, 15.758], [3.503, 2.406, 21.595], [10.502, 7.66, 21.601], [8.752, 8.774, 21.891], [10.501, 10.186, 21.411], [8.166, 2.42, 18.05], [7.001, 7.659, 21.6], [3.502, 10.187, 21.408], [10.501, 6.181, 22.982], [10.5, 0.939, 22.992], [3.502, 6.182, 22.982], [1.782, 8.942, 19.734], [10.46, 4.555, 19.194], [1.752, 2.083, 23.407], [10.759, 10.215, 19.054], [7.002, 0.935, 22.989], [4.41, 2.554, 15.433], [0.447, 7.702, 11.725], [4.915, 6.288, 19.491], [10.239, 9.108, 17.471], [8.695, 3.679, 19.718], [1.483, 0.891, 18.031], [6.476, 0.921, 15.3], [10.501, 2.407, 21.597], [5.256, 10.138, 23.364], [7.223, 9.096, 17.514], [5.253, 4.886, 23.353], [7.51, 6.085, 18.611], [10.088, 3.386, 17.539], [2.426, 6.235, 19.01], [8.808, 7.496, 17.955], [10.503, 4.935, 21.395], [7.0, 2.407, 21.596], [8.751, 3.522, 21.878], [3.503, 7.661, 21.6], [5.47, 3.837, 19.737], [3.05, 1.722, 16.973], [3.502, 0.937, 22.99], [8.932, 0.791, 19.111], [1.752, 7.327, 23.411], [3.985, 8.978, 16.021], [1.699, 3.718, 19.802], [5.506, 5.941, 14.255], [6.237, 10.286, 16.606], [2.73, 9.511, 14.912], [3.105, 2.596, 13.551], [1.976, 0.67, 12.388], [9.479, 9.933, 9.075], [3.309, 4.679, 13.053], [6.756, 3.465, 16.995], [9.212, 8.458, 11.752], [5.634, 8.849, 15.482], [8.325, 9.499, 14.525], [5.49, 8.19, 9.993], [3.158, 7.042, 14.268], [6.4, 5.358, 19.654], [7.205, 7.337, 14.235], [6.125, 2.712, 15.573], [7.737, 9.63, 10.831], [7.096, 3.037, 14.143], [6.524, 0.97, 18.072], [2.315, 4.45, 10.882]]}, "notes_on_the_results": {"known_limit": "Where our DFT code holds a lanthanide's 4f shell in the core, it uses pslibrary's PAW files with an added f projector. That projector was set by agreement with VASP, so a repeat in VASP isn't wholly independent. "}, "run_times": ["melt and quench of 2 cells with the learned potential PET-MAD, 64 runs (166 atoms): 1,964 to 5,375 s each on 4 vCPUs (AMD EPYC, Intel Xeon).", "r²SCAN relaxation in our DFT code, 128 runs (166 atoms): 105 to 1,311 s each on 16 vCPUs (AMD EPYC, Intel Xeon).", "HSE06 single point in our DFT code, 4 runs (166 atoms): 472 to 553 s each on 16 vCPUs (AMD EPYC)."]}